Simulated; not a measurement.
{"formula": "Ca2CdAs2", "space_group": "Cmc2_1", "property": "infrared spectrum", "method": {"name": "r²SCAN+rVV10, from the harmonic vibrations at Γ and the Born charges, with the response to a field in r²SCAN", "program": "dft", "known_error": "In our tests of r²SCAN on 200 measured infrared and Raman lines of 41 crystals, half of the frequencies were within 1.6% and nine in ten within 7%, soft ones worst, but no intensity was compared with a measurement."}, "notes": ["By symmetry, the optical modes are 5A2, seen in Raman spectra alone; and 9A1 + 4B1 + 9B2, seen in both Raman and infrared spectra.", "Only a few kinds of bond are examined in naming a mode's motion, so it may also stretch others.", "The lines are at their harmonic, transverse frequencies. Stability away from Γ wasn't calculated. Intensities are areas, averaged over directions and for a mole of the formula as it's written. A relative one has the largest as 100, and is null where symmetry forbids the line. Brackets give the direction of the field that is absorbed. Only the main shares of the kinetic energy are given.", "The remaining notes are on the crystal's structure and ground state.", "The gap in r²SCAN+rVV10 is typically 20 to 30% too narrow, by our tests."], "structure": {"cell": {"a": 4.298, "b": 16.37, "c": 7.125}, "sites": [["Ca", "4a", 0, 0.0327, 0], ["Ca", "4a", 0, 0.2001, 0.3433], ["Cd", "4a", 0, 0.4015, 0.1643], ["As", "4a", 0, 0.1807, 0.7708], ["As", "4a", 0, 0.4356, 0.7879]], "relaxed_in": "r²SCAN+rVV10", "starting_structure": "a measured one from the Crystallography Open Database"}, "values": {"infrared_active_lines": 22, "strongest_line_cm-1": 193, "its_intensity_km_per_mol": 371, "total_intensity_km_per_mol": 1604, "highest_polar_longitudinal_frequency_cm-1": 254, "lines": [{"frequency_cm-1": 71, "symmetry": "A1 (∥ c)", "relative_intensity": 6, "raman_active": true, "kinetic_energy": "Cd 63%, As 31%"}, {"frequency_cm-1": 78, "symmetry": "B2 (∥ b)", "relative_intensity": 0, "raman_active": true, "kinetic_energy": "Cd 67%, As 27%"}, {"frequency_cm-1": 81, "symmetry": "A2", "relative_intensity": null, "raman_active": true, "kinetic_energy": "Cd 62%, As 33%"}, {"frequency_cm-1": 95, "symmetry": "A1 (∥ c)", "relative_intensity": 3, "raman_active": true, "kinetic_energy": "As 66%, Cd 21%"}, {"frequency_cm-1": 101, "symmetry": "B2 (∥ b)", "relative_intensity": 0, "raman_active": true, "kinetic_energy": "As 66%, Cd 25%"}, {"frequency_cm-1": 103, "symmetry": "A1 (∥ c)", "relative_intensity": 6, "raman_active": true, "kinetic_energy": "Ca 71%, Cd 20%"}, {"frequency_cm-1": 106, "symmetry": "B1 (∥ a)", "relative_intensity": 4, "raman_active": true, "kinetic_energy": "As 64%, Cd 22%"}, {"frequency_cm-1": 117, "symmetry": "A2", "relative_intensity": null, "raman_active": true, "kinetic_energy": "As 71%, Ca 22%"}, {"frequency_cm-1": 119, "symmetry": "B2 (∥ b)", "relative_intensity": 0, "raman_active": true, "kinetic_energy": "Ca 64%, Cd 24%"}, {"frequency_cm-1": 128, "symmetry": "A1 (∥ c)", "relative_intensity": 12, "raman_active": true, "kinetic_energy": "As 51%, Ca 37%"}, {"frequency_cm-1": 136, "symmetry": "B1 (∥ a)", "relative_intensity": 0, "raman_active": true, "kinetic_energy": "Ca 72%, Cd 24%"}, {"frequency_cm-1": 146, "symmetry": "A2", "relative_intensity": null, "raman_active": true, "kinetic_energy": "Ca 63%, As 28%"}, {"frequency_cm-1": 147, "symmetry": "A1 (∥ c)", "relative_intensity": 14, "raman_active": true, "kinetic_energy": "As 48%, Cd 32%, Ca 19%", "motion": "stretches Cd–As"}, {"frequency_cm-1": 150, "symmetry": "B2 (∥ b)", "relative_intensity": 42, "raman_active": true, "kinetic_energy": "As 67%, Ca 26%"}, {"frequency_cm-1": 164, "symmetry": "A1 (∥ c)", "relative_intensity": 17, "raman_active": true, "kinetic_energy": "As 59%, Ca 39%"}, {"frequency_cm-1": 166, "symmetry": "B2 (∥ b)", "relative_intensity": 0, "raman_active": true, "kinetic_energy": "As 48%, Cd 28%, Ca 24%"}, {"frequency_cm-1": 166, "symmetry": "A2", "relative_intensity": null, "raman_active": true, "kinetic_energy": "Ca 94%"}, {"frequency_cm-1": 184, "symmetry": "B2 (∥ b)", "relative_intensity": 42, "raman_active": true, "kinetic_energy": "As 80%", "motion": "stretches Cd–As"}, {"frequency_cm-1": 186, "symmetry": "B2 (∥ b)", "relative_intensity": 62, "raman_active": true, "kinetic_energy": "Ca 55%, As 45%"}, {"frequency_cm-1": 188, "symmetry": "A1 (∥ c)", "relative_intensity": 33, "raman_active": true, "kinetic_energy": "Ca 84%, As 16%"}, {"frequency_cm-1": 190, "symmetry": "A1 (∥ c)", "relative_intensity": 28, "raman_active": true, "kinetic_energy": "Ca 53%, As 44%", "motion": "stretches Cd–As"}, {"frequency_cm-1": 193, "symmetry": "B1 (∥ a)", "relative_intensity": 100, "raman_active": true, "kinetic_energy": "Ca 72%, As 26%"}, {"frequency_cm-1": 205, "symmetry": "A2", "relative_intensity": null, "raman_active": true, "kinetic_energy": "As 63%, Cd 21%, Ca 16%", "motion": "stretches Cd–As"}, {"frequency_cm-1": 206, "symmetry": "B1 (∥ a)", "relative_intensity": 50, "raman_active": true, "kinetic_energy": "As 61%, Cd 20%, Ca 19%", "motion": "stretches Cd–As"}, {"frequency_cm-1": 215, "symmetry": "A1 (∥ c)", "relative_intensity": 5, "raman_active": true, "kinetic_energy": "Ca 55%, As 31%"}, {"frequency_cm-1": 217, "symmetry": "B2 (∥ b)", "relative_intensity": 2, "raman_active": true, "kinetic_energy": "Ca 94%"}, {"frequency_cm-1": 249, "symmetry": "B2 (∥ b)", "relative_intensity": 5, "raman_active": true, "kinetic_energy": "Ca 93%"}]}, "ground_state": {"method": "r²SCAN+rVV10", "program": "dft", "energy_above_hull_meV_per_atom": 0, "magnetic_order": "none"}, "notes_on_the_results": {"notes": ["The Born charges, as means over directions and each element's atoms, are 2.24 for Ca, 1.68 for Cd and −3.08 for As. A line's dipole needn't follow from the mean Born charges, since their principal values run from 1.39 to 3.28 for Ca."]}, "run_times": {"this_property": ["r²SCAN+rVV10 finite-difference Γ-point phonons with their ground state (10 atoms, 120 k-points): 90 s on 16 vCPUs (AMD EPYC).", "r²SCAN DFPT permittivity and Born charges with their ground state (10 atoms, 120 k-points, further k-points of its own for the field's response): 37 s on 16 vCPUs (AMD EPYC).", "Together these used 34 vCPU-minutes."]}}